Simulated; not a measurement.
{"formula": "Nb5B6", "space_group": "Cmmm", "property": "thermal expansion", "method": {"name": "the quasi-harmonic approximation to first order (Grüneisen's relation), by finite displacements in r²SCAN", "program": "The DFT code for the forces and stresses, with our own scripts for the phonons and their sums", "known_error": "In our test of r²SCAN on 24 metals, mostly elements, the mean coefficient near 300 K was typically 10% from the measured one, and nine in ten were within 27%, while along an axis r²SCAN and PBEsol differed by up to 7 × 10⁻⁶/K in seven metals, and by 17 in a layered one."}, "notes": ["The phonons are frozen waves at 4 special wavevectors, in supercells of up to 22 atoms, with the crystal pulled and pushed by up to 0.8%.", "The modes and the stiffness are kept as at 0 K, so above 300 K a real crystal's coefficient usually rises further than these do.", "The full quasi-harmonic approximation, which lets the crystal soften as it swells and here, as a simplification, takes each frequency as a straight line in the strain, is no surer than the first order.", "In our test, a finer set of wavevectors typically moved the Grüneisen parameter of a group of modes by under 0.1, but by up to 0.4, and its mean frequency by up to 6%.", "The listed modes are at the volume of 0 K, and their Grüneisen parameters are for pressure from all sides. A single mode's is less sure than a group's, above all at a low frequency.", "In a metal the axes are much less sure than their mean.", "Left out are defects, melting and other changes of phase, and any anharmonicity beyond the modes' shift with strain.", "A mean coefficient is over the directions, and at one temperature unless a range is named. The bulk moduli are Reuss's bound. Those at 0 and 300 K are the static lattice's at those temperatures' volumes, so they have only the softening that comes from swelling. The modes are grouped by frequency, and their Grüneisen parameters are weighted by heat capacity. Those, the thermal pressures and any compliances are at the volume of 0 K with zero-point motion, and the mean coefficient is the thermal pressure over three times the modulus there.", "Wavevectors q are in the reciprocal axes of the conventional cell. After ≡ comes the shortest equivalent one."], "structure": {"cell": {"a": 3.154, "b": 22.802, "c": 3.305}, "sites": [["Nb", "2a", 0, 0, 0], ["Nb", "4i", 0, 0.3858, 0], ["Nb", "4j", 0, 0.1943, 0.5], ["B", "4i", 0, 0.2726, 0], ["B", "4j", 0, 0.0817, 0.5], ["B", "4j", 0, 0.4604, 0.5]], "relaxed_in": "r²SCAN", "starting_structure": "a calculated one from the Materials Project"}, "values": {"mean_linear_expansion_at_300_K_1e-6_per_K": 5.2, "expansion_by_axis_at_300_K_1e-6_per_K": {"a": 4.1, "b": 5.6, "c": 6.0}, "thermal_pressure_by_axis_at_300_K_MPa_per_K": {"a": 3.9, "b": 4.5, "c": 4.4}, "compliances_at_0_K_per_TPa": {"S11": 2.05, "S22": 2.03, "S33": 2.45, "S12": -0.29, "S13": -0.6, "S23": -0.54}, "mean_linear_expansion_by_temperature_1e-6_per_K": {"100 K": 1.7, "200 K": 3.9, "300 K": 5.2, "400 K": 6.0, "500 K": 6.4, "700 K": 6.8, "1000 K": 7.1, "1300 K": 7.3}, "mean_linear_expansion_from_300_to_1000_K_1e-6_per_K": 6.6, "fully_quasi_harmonic_expansion_at_300_K_1e-6_per_K": 5.4, "mean_gruneisen_parameter_at_300_K": 1.56, "mean_frequency_by_half_of_the_modes_cm-1": {"lower": 240, "upper": 587}, "gruneisen_parameter_by_half_of_the_modes": {"lower": 1.6, "upper": 1.5}, "part_of_mean_expansion_by_half_of_the_modes_1e-6_per_K": {"lower": 3.3, "upper": 1.9}, "thermal_pressure_at_300_K_MPa_per_K": 4.3, "zero_point_swelling_percent_of_volume": 0.63, "volume_at_300_K_Å3_per_atom": 10.9, "density_at_300_K_g_per_cm3": 7.33, "static_bulk_modulus_GPa": 278, "bulk_modulus_at_0_K_GPa": 272, "bulk_modulus_at_300_K_GPa": 270, "heat_capacity_at_constant_pressure_at_300_K_J_per_K_mol_atoms": 18.1, "specific_heat_at_300_K_J_per_g_K": 0.377, "electrons_part_of_heat_capacity_J_per_K_mol_atoms": 0.2, "calculated_wavevectors": [{"at": "q = (1, 0, 0) ≡ (0, 1, 0)", "percent_of_zone": 25.0, "modes_as_cm-1_and_gruneisen_parameter": [[74, 1.2], [76, 1.2], [77, 1.3], [81, 1.3], [120, 1.8], [121, 1.6], [190, 1.6], [190, 1.54], [195, 1.4], [202, 1.7], [219, 1.73], [224, 1.83], [257, 1.61], [265, 1.79], [270, 1.79], [442, 1.62], [468, 1.67], [470, 1.54], [491, 1.27], [494, 1.63], [524, 1.71], [533, 1.45], [538, 1.54], [541, 1.56], [550, 1.48], [561, 1.4], [564, 1.47], [566, 1.67], [594, 1.92], [646, 1.25], [665, 1.82], [678, 1.7], [742, 1.59]]}, {"at": "q = (1, 0, 1/2) ≡ (0, 1, 1/2)", "percent_of_zone": 25.0, "modes_as_cm-1_and_gruneisen_parameter": [[198, 1.9], [199, 2.29], [207, 1.64], [210, 1.58], [213, 1.56], [219, 1.47], [221, 1.5], [225, 1.58], [238, 1.8], [240, 1.4], [240, 1.44], [240, 1.5], [243, 1.57], [252, 1.66], [254, 1.82], [439, 1.49], [448, 1.74], [450, 1.89], [463, 1.49], [468, 1.26], [491, 1.75], [559, 1.61], [577, 1.47], [582, 1.4], [594, 1.44], [609, 1.18], [614, 1.12], [623, 1.79], [634, 1.18], [646, 1.2], [676, 1.72], [684, 1.74], [726, 1.6]]}, {"at": "q = (1/2, 1/2, 0)", "percent_of_zone": 25.0, "modes_as_cm-1_and_gruneisen_parameter": [[201, 1.65], [203, 2.2], [204, 1.65], [213, 1.54], [217, 1.68], [218, 1.68], [220, 1.7], [220, 1.46], [221, 1.66], [225, 1.44], [253, 1.75], [270, 1.5], [281, 1.57], [291, 1.54], [292, 1.53], [492, 1.48], [493, 1.68], [500, 1.57], [501, 1.62], [532, 1.51], [537, 1.48], [542, 1.49], [545, 1.01], [548, 1.32], [556, 1.47], [556, 1.47], [634, 1.47], [635, 1.48], [650, 1.62], [653, 1.32], [655, 1.35], [704, 1.47], [732, 1.72]]}, {"at": "q = (1/2, 1/2, 1/2)", "percent_of_zone": 25.0, "modes_as_cm-1_and_gruneisen_parameter": [[195, 2.34], [223, 1.66], [225, 1.6], [233, 1.66], [234, 1.66], [237, 1.66], [241, 1.53], [242, 1.57], [243, 1.47], [246, 1.43], [253, 1.37], [263, 1.46], [267, 1.47], [274, 1.46], [275, 1.48], [482, 1.4], [507, 1.49], [508, 1.49], [518, 1.05], [533, 1.42], [569, 1.4], [572, 1.4], [583, 1.36], [600, 1.34], [600, 1.35], [609, 1.81], [615, 1.14], [615, 1.61], [615, 1.62], [630, 1.34], [672, 1.57], [675, 1.37], [731, 1.72]]}]}, "ground_state": {"method": "r²SCAN", "program": "dft", "energy_above_hull_meV_per_atom": 0, "magnetic_order": "none"}, "notes_on_the_results": {"notes": ["The wavevectors were chosen by the learned potentials PET-OMAD and PET-MAD, which give 7.3 and 4.5 × 10⁻⁶/K for the mean coefficient, on structures that the potentials relaxed and DFT didn't. In our tests such a set typically missed a denser one's mean coefficient by 1%, and one time in ten by 4%, and an axis by three times as much.", "No mode at these wavevectors has a negative Grüneisen parameter.", "In DFT the crystal has no imaginary mode at the wavevectors that were calculated for these numbers, near the volume that zero-point motion gives it. The electrons are smeared by 0.25 eV, which can hide an instability that comes from states near the Fermi level. The crystal is stable throughout the zone in the learned potentials PET-OMAD, PET-MAD and PET-OMat, on structures that the potentials relaxed and DFT didn't.", "A separate calculation of its harmonic spectrum, by frozen waves, found no imaginary mode at its own wavevectors."]}, "run_times": {"this_property": ["The learned potential PET-OMAD, relaxation, and quasi-harmonic phonons in supercells (11-atom unit cell): 4.4 min on 4 vCPUs (AMD EPYC).", "The learned potential PET-MAD, relaxation, and quasi-harmonic phonons in supercells (11-atom unit cell): 6.7 min on 4 vCPUs (AMD EPYC).", "The learned potential PET-OMat, relaxation, and quasi-harmonic phonons in supercells (11-atom unit cell): 4.3 min on 4 vCPUs (AMD EPYC).", "r²SCAN single point, 26 runs (11 atoms, 630 k-points): 14 to 26 s each on 4 vCPUs (AMD EPYC), summing to 7.9 min.", "r²SCAN single point, 198 runs (22 atoms): from 11 s (112 k-points) to 32 s (144 k-points) on 16 vCPUs (AMD EPYC), summing to 55 min.", "Together these used 16 vCPU-hours."]}}